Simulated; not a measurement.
{"formula": "BiMgF5", "space_group": "C2/c", "property": "relaxed structure and formation energy", "method": {"name": "r²SCAN", "program": "dft", "known_error": "On oxides and halides in our tests, it missed measured formation enthalpies by 0.07 eV per atom and volumes by 1% on average. Its competing phases and elements may have used one too. Put on one zero, their energies agreed within 0.13 meV per atom in nine of ten, but about one magnetic run in fifty ended in another state."}, "notes": ["A learned potential took the relaxation's first steps, and DFT finished it. No distortion of lower symmetry was looked for, except any that an order of spins or orbitals brings, so the crystal may be unstable against one.", "The values with spin–orbit coupling rest on a further run, with no atom moved. All the others leave it out. In our tests on four compounds of Pb, formation energies lay 0.12 eV per atom below measured enthalpies on average without the coupling, and 0.03 below with it.", "The hull is built from a list of measured and predicted phases of these elements, in the same method. Most of those were relaxed by a learned potential and then loosely by DFT, which in a few left the potential's cell as it was.", "Without spin–orbit coupling, which lowers free atoms of Tl, Pb, Bi and Po, the cohesive energy is too high.", "A label such as F1 counts that element's sites, in the structure's order.", "The formation energy is relative to rhombohedral Bi, hcp Mg and F₂ molecules.", "The relaxed crystal is itself among the listed phases, one from the Materials Project.", "Without spin–orbit coupling, the gap in r²SCAN of a compound of Pb, Bi or Po can be far wider than the real one, as it is in PbTe and Bi₂Te₃.", "With spin–orbit coupling a gap in r²SCAN is usually too narrow, so it needn't be nearer the real one than the gap without."], "caution": "Some of these results are doubtful; see the notes after them.", "structure": {"cell": {"a": 9.099, "b": 6.634, "c": 7.668, "beta": 114.81}, "sites": [["Bi", "4e", 0, 0.4455, 0.25], ["Mg", "4a", 0, 0, 0], ["F", "4e", 0, 0.0831, 0.25], ["F", "8f", 0.002, 0.3018, 0.9577], ["F", "8f", 0.2353, 0.006, 0.6182]], "relaxed_in": "r²SCAN", "before_relaxation": {"source": "a calculated one from the Alexandria database", "space_group": "C2/c", "cell": {"a": 9.212, "b": 6.715, "c": 7.755, "beta": 114.87}, "sites": [["Bi", "4e", 0, 0.4447, 0.25], ["Mg", "4a", 0, 0, 0], ["F", "4e", 0, 0.0873, 0.25], ["F", "8f", 0.0061, 0.3031, 0.962], ["F", "8f", 0.2352, 0.0142, 0.62]]}}, "values": {"formation_energy_eV_per_atom": -3.075, "energy_above_hull_meV_per_atom": 61, "cohesive_energy_eV_per_atom": 4.27, "band_gap_eV": 5.57, "gap_is_direct": false, "least_direct_gap_eV": 5.74, "density_g_per_cm3": 5.19, "volume_Å3_per_atom": 15.01, "magnetic_order": "none", "formation_energy_with_spin_orbit_eV_per_atom": -2.987, "band_gap_with_spin_orbit_eV": 4.73, "least_direct_gap_with_spin_orbit_eV": 4.91, "dimensions_of_bonding": 3, "is_polar": false, "nearest_neighbours_Å": {"Mg–F": 1.94, "Bi–F": 2.21}, "neighbours": {"Bi": "7 F at 2.21 to 2.44 Å [distorted BiF₇ pentagonal bipyramid]", "Mg": "6 F (2 at 1.94, 2 at 1.99 and 2 at 2.03 Å) [MgF₆ octahedron, angles 83 to 97°]", "F1": "2 Mg at 1.99 Å (148° apart) and 1 Bi at 2.40 Å", "F2": "1 Mg at 2.03 Å and 2 Bi at 2.31 and 2.44 Å", "F3": "1 Mg at 1.94 Å and 1 Bi at 2.21 Å"}, "shortest_distances_of_other_pairs_Å": {"Bi–Mg": 3.52, "Mg–Mg": 3.83, "Bi–Bi": 3.9}, "lowest_mixture_of_other_formulas": [{"formula": "BiF3", "space_group": "Pnma", "share_of_atoms": 0.571, "formation_energy_eV_per_atom": -2.612, "structure_is_from": "the Materials Project"}, {"formula": "MgF2", "space_group": "P4_2/mnm", "share_of_atoms": 0.429, "formation_energy_eV_per_atom": -3.835, "structure_is_from": "the Materials Project"}], "energy_above_that_mixture_meV_per_atom": 61}, "notes_on_the_results": {"notes": ["Through its 7 F, Bi shares edges with 2 Bi and 2 Mg, and corners with 4 Mg. Through its 6 F, Mg shares edges with 2 Bi, and corners with 4 Bi and 2 Mg (Mg–F–Mg 148°).", "Learned potentials relaxed some other structures of this formula and put them higher, and DFT didn't calculate them, so one may still be lower. The nearest is in space group P2_1/c, and is estimated to lie about 20 meV per atom higher.", "No moments survive from a start with parallel spins.", "The band gap is indirect, from Γ to the zone-boundary point k = (0.5, 0.5, 0). The least direct gap lies at the zone-boundary point k = (0.5, 0.5, 0). Here k is in the reciprocal axes of the conventional cell."]}, "run_times": {"relaxation_and_ground_state": ["The learned potential PET-MAD, first guess at the structure, which DFT may not use (14 atoms): 14 s on 4 vCPUs (AMD EPYC).", "r²SCAN single point, 3 runs (14 atoms): from 7 s (32 k-points) to 22 s (192 k-points) on 4 vCPUs (AMD EPYC), summing to 42 s.", "r²SCAN relaxation (14 atoms, 48 k-points, 6 steps): 5 s on 16 vCPUs (AMD EPYC).", "r²SCAN single point with band energies (14 atoms, 48 k-points, bands at 108 k-points): 8 s on 16 vCPUs (AMD EPYC).", "r²SCAN single point with band energies, 2 runs (14 atoms, 48 k-points): 9 s (bands at 17 k-points) and 14 s (bands at 47 k-points) on 4 vCPUs (AMD EPYC).", "r²SCAN+SOC single point with band energies, 2 runs (14 atoms, 32 k-points): 13 s (with a search for the band edges over many further k-points) and 14 s (bands at 12 k-points) on 16 vCPUs (AMD EPYC).", "Together these used 16 vCPU-minutes."]}}